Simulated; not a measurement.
{"formula": "Y8Ge3Se3S", "space_group": "R-3m", "property": "plasma frequency and Fermi velocity", "method": {"name": "r²SCAN+rVV10", "program": "The DFT code and BoltzTraP2 26.3.1", "known_error": "In our tests on 28 metals, its plasma frequencies missed the measured ones by 13% in the median and were mostly too high, most of all in the magnets Fe and FeSn, at 1.7 and 2.6 times the measured."}, "notes": ["BoltzTraP2 interpolated the bands from 189 irreducible k-points. The sums over the Fermi surface are at 300 K, without spin–orbit coupling. The plasma frequency is Drude's, unscreened. All electrons are taken to have one mean free path λ, which isn't calculated. Correlations that make electrons heavier are left out."], "structure": {"cell": {"a": 8.154, "c": 19.827}, "sites": [["Y", "6c", 0, 0, 0.2461], ["Y", "18h", 0.1654, 0.8346, 0.087], ["Ge", "9d", 0.5, 0, 0.5], ["Se", "9e", 0.5, 0, 0], ["S", "3b", 0, 0, 0.5]], "relaxed_in": "r²SCAN+rVV10", "starting_structure": "a calculated one from the Alexandria database"}, "values": {"plasma_frequency_eV": 2.35, "rms_fermi_velocity_1e5_m_per_s": 3.97, "resistivity_times_mean_free_path_1e-16_ohm_m2": 38.4, "lowest_plasma_frequency_eV": 2.34, "highest_plasma_frequency_eV": 2.38, "resistivity_times_mean_free_path_along_best_axis_1e-16_ohm_m2": 35.7, "resistivity_times_mean_free_path_along_worst_axis_1e-16_ohm_m2": 39.9}, "ground_state": {"method": "r²SCAN+rVV10", "program": "dft", "energy_above_hull_meV_per_atom": 68, "magnetic_order": "none"}, "notes_on_the_results": {"notes": ["The plasma frequency is 2.34 eV in the ab plane and 2.38 along c, with a root mean square of 2.35. On their own k-mesh, these sums have 0.34 states per eV and atom at the Fermi level.", "The resistivity times λ is 39.9 × 10⁻¹⁶ Ω m² in the ab plane and 35.7 along c, with a harmonic mean of 38.4."]}, "run_times": {"this_property": ["r²SCAN+rVV10 single point with band energies, 5 runs (15 atoms, 5×5×5 k-mesh): from 14 s (bands at 32 k-points) to 49 s (bands at 320 k-points) on 16 vCPUs (Intel Xeon), summing to 2.5 min.", "BoltzTraP2, band interpolation and Boltzmann transport, 3 runs (15 atoms): from 2 s (3 bands, 32 irreducible k-points) to 2 s (4 bands, 189 irreducible k-points) on 4 vCPUs (AMD EPYC), summing to 6 s.", "Together these used 40 vCPU-minutes."]}}